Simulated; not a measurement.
{"formula": "NaMnScF6", "space_group": "P4_2nm", "property": "magnetocrystalline anisotropy and orbital moments", "method": {"name": "r²SCAN with spin–orbit coupling, in the projected form, by second variation, without the spins' canting", "program": "dft", "known_error": "On insulators with first-row d³ or high-spin d⁵ ions in our tests, it missed the measured anisotropy by up to 0.35 meV per magnetic atom. On eight of those in the DFT code, second variation missed by up to 0.13 meV, which was half of that crystal's measured value, and gave the wrong sign for one with a tiny anisotropy. r²SCAN has no unique form for spins that can tilt. On 60 random magnets with small cells, in the DFT code but with older PAW data and coarser k-meshes, the spin–orbit part in its multicollinear form, which we trust less, differed from the projected form's by a median of 21%, and had the other sign for 6."}, "notes": ["These values belong to the calculated collinear order, which may well not be the real one, and another order would have others.", "The anisotropy is for 0 K, and includes the dipolar energy.", "The remaining notes are on the crystal's structure and ground state.", "In our tests on five chlorides and bromides, the gap in r²SCAN with a U was up to 1.5 eV too narrow. We have tested no fluoride, whose gap may be several eV too narrow.", "r²SCAN+U can choose the wrong magnetic order, or give one to a crystal that really has none."], "caution": "Some of these results are doubtful; see the notes after them.", "structure": {"cell": {"a": 4.945, "c": 9.881}, "sites": [["Na", "2a", 0, 0, 0], ["Mn", "2a", 0, 0, 0.331], ["Sc", "2a", 0, 0, 0.6663], ["F", "4c", 0.1825, 0.1825, 0.5064], ["F", "4c", 0.1992, 0.1992, 0.8148], ["F", "4c", 0.2109, 0.2109, 0.1759]], "relaxed_in": "r²SCAN+U (U = 1.7 eV on Mn)", "starting_structure": "a calculated one from the Alexandria database"}, "values": {"anisotropy_constant_MJ_per_m3": -0.0086, "anisotropy_energy_meV_per_magnetic_atom": -0.0065, "easy_plane_at_right_angles_to": "c", "direction_is_clear_of_the_known_error": false, "spin_magnetisation_T": 0.48}, "ground_state": {"method": "r²SCAN+U", "program": "dft", "energy_above_hull_meV_per_atom": 4, "magnetic_order": "ferromagnetic", "kind_of_order_is_decided_in_this_method": false}, "notes_on_the_results": {"notes": ["Spin–orbit coupling is added to the collinear state by second variation. In r²SCAN the spin moments within atomic spheres are Mn 4.25 μB. This calculation leaves out the U, so its moments and gap differ from the ground state's. Without spin–orbit coupling, and on a rough k-mesh, the gap is about 4.0 eV.", "The spins come out lying in the plane at right angles to c. Along c they cost 0.0065 meV per magnetic atom more, so K = −0.0086 MJ/m³. K is less than semilocal functionals usually miss by in an insulator, so which direction is easier isn't settled.", "In meV per magnetic atom, the energy along a less that along c is made of −0.0003 from spin–orbit coupling in second variation and −0.0062 from the dipolar fields between the atoms (without a sample's shape). Half the change in each element's spin–orbit energy is Na +0.0000, Mn +0.0020, Sc +0.0008, F −0.0029. That splits what two elements cause together equally between them, and would add up to the first part if second order were exact.", "Orbital moments projected on orthogonalised (Löwdin) atomic orbitals are all under 0.002 μB.", "The anisotropy field 2|K|/M would be 0.045 T, but no field, magnetic hardness or energy product is given as a value, since K's sign isn't settled.", "The elements' parts nearly cancel, so second variation may be far off a self-consistent result.", "The dipolar part is summed over the spin density of the run without spin–orbit coupling. It leaves out each atom's field on itself, taking an atom to be all the points that lie nearest to it. With touching spheres as the atoms, it would be −0.0113 meV per magnetic atom, in place of −0.0062.", "In its projected form, r²SCAN sees the spin density only along the direction that is being tested, so a tilt of the spins away from that direction has no exchange field. Symmetry lets the spins cant when they lie along some of these directions. The projected form leaves out the energy of that canting, which can exceed the whole anisotropy, and reverse its sign. Second variation in the multicollinear form, which includes canting but can also give an ion a false anisotropy, above all one of spin ½, would make the whole energy along a less that along c −0.0032 meV per magnetic atom, in place of −0.0065.", "By the DFT code's own check, second variation's spin–orbit part may be off even in sign, through terms of higher order in the coupling or too coarse a k-mesh.", "The finest k-mesh has 600 points, with a smearing of 0.05 eV. The directions are compared by their free energies at that smearing. The PAW data and the cutoff, of 627 eV, are the defaults of the DFT code.", "The remaining notes are on the crystal's structure and ground state.", "The magnetic order is undecided, since the lowest states are too close to rank with confidence.", "The gap depends on the order: in r²SCAN+U and on the same k-points, another state, with opposed spins and no net moment, has a gap that is 0.15 eV wider."]}, "run_times": {"this_property": ["r²SCAN single point (18 atoms, 75 k-points, spin-polarised): 48 s on 4 vCPUs (Intel Xeon).", "NumPy and SciPy, dipolar sum over the spin density: 33 s on 4 vCPUs (Intel Xeon).", "r²SCAN single point with force-theorem magnetic anisotropy, continued from the converged state, 2 runs (18 atoms, 75 k-points, 600-point k-mesh for the non-self-consistent bands, spin-polarised): 8.2 to 9.0 min each on 4 vCPUs (Intel Xeon).", "Together these used 74 vCPU-minutes."]}}